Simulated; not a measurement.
{"material": "amorphous Nb₀.₉Er₀.₁O₁.₇₅N₀.₄₄ on 4H-SiC", "family": "amorphous insulators on GaN and silicon carbide", "design": {"channel": "4H-SiC", "host": "Nb", "guest": "Er", "share": 0.1, "nitrogen": 0.2}, "what": "one periodic stack of amorphous Nb₀.₉Er₀.₁O₁.₇₅N₀.₄₄ and 4H-SiC(0001), with two interfaces", "formula": "Er3Nb27C120H24N16O60Si120", "method": "Quenched from the melt with the learned potential PET-MAD, and partly relaxed in r²SCAN (our DFT code) with the channel's inner planes held. The barriers use this stack's line-up, HSE06 edges for the channel, and dielectric-dependent PBE0 edges for the vibrating glass. The channel is two mirrored halves, whose backs are capped with hydrogen and face each other across a gap.", "check_against_measurements": {"summary": "Barriers for holes were compared with 18 photoemission values from three groups, mostly of simple oxides on GaN. A change of insulator within one group's values was 0.63 eV off, against 1.03 eV for predicting no change, but among the metal oxides alone it was hardly better than predicting no change. Barriers for electrons failed the same check (1.6 eV off, no better than no change), and oxynitrides, the interface's own dipole and the other properties are unchecked.", "properties": {"barrier for holes": {"bar": "missed, with an error in a change of 0.63 eV, where 0.5 was allowed and predicting no change gives 1.03", "least_change_taken_as_resolved": "0.65 eV"}}, "failed": {"barrier for electrons": "an error in a change of 1.63 eV, against a bar of 0.50 and 1.60 for predicting no change"}}, "known_limit": "Against 12 measured cases on GaN and SiC, ten of this method's conduction edges were within about 0.8 eV, as often high as low. MgO's was about 3 eV too low, and that of an oxide of Al and Ti 1.5 eV too high. So a change in the barrier for electrons between insulators was no better than predicting none. Where our DFT code holds a lanthanide's 4f shell in the core, it uses pslibrary's PAW files with an added f projector. That projector was set by agreement with VASP, so a repeat in VASP isn't wholly independent.", "caveats": ["The learned potential treated Er as Y. DFT has Er with its 4f shell in the core, so the edges leave out any 4f levels.", "By our own rule, a cell is partly crystallised if its cations' strongest Bragg peak is over half a perfect crystal's. Glassy ones have 0.15 to 0.4 of it, and some lie between.", "The hybrid's gaps of these glasses can miss those of real films by about 2 eV either way. Silica's is 9.9 eV against a measured 8.9 (Afanas'ev and Stesmans, 2000), and MgO's barriers on GaN are 2.3 eV for holes and 0.1 for electrons, against a measured 1.2 and 2.8 (Supardan and colleagues, 2019)."], "quench_ps": 13.8, "partly_crystallised": false, "strongest_bragg_peak_of_the_cations": 0.306, "barriers_ev": {"electrons": -0.611, "holes": 1.286}, "r2scan_gap_at_one_k_point_ev": 1.949, "largest_force_left_ev_angstrom": 0.239, "structure_from_learned_potential": {"lattice_angstrom": [[9.228, 5.328, 0.0], [-9.228, 5.328, 0.0], [0.0, 0.0, 45.208]], "sites_fractional": [["Si", 0.9962, 0.5037, 0.6061], ["Si", 0.1675, 0.8351, 0.6067], ["Si", 0.9965, 0.0061, 0.6075], ["Si", 0.1681, 0.3377, 0.6059], ["Si", 0.3304, 0.667, 0.6058], ["Si", 0.3312, 0.1693, 0.6082], ["Si", 0.5002, 0.5073, 0.6053], ["Si", 0.6665, 0.8358, 0.6051], ["Si", 0.5003, 0.0044, 0.6051], ["Si", 0.6658, 0.3359, 0.6048], ["Si", 0.8299, 0.6681, 0.6056], ["Si", 0.8306, 0.1677, 0.6064], ["C", 0.1648, 0.6683, 0.5922], ["C", 0.3319, 0.0032, 0.5928], ["C", 0.1654, 0.1687, 0.5932], ["C", 0.3323, 0.5026, 0.5913], ["C", 0.498, 0.8349, 0.5927], ["C", 0.4975, 0.3359, 0.5932], ["C", 0.6669, 0.6704, 0.591], ["C", 0.8319, 0.0033, 0.5919], ["C", 0.6672, 0.1699, 0.5913], ["C", 0.8312, 0.503, 0.5914], ["C", 0.9995, 0.8376, 0.5941], ["C", 0.9985, 0.3356, 0.5934], ["Si", 0.1663, 0.6669, 0.5505], ["Si", 0.3328, 0.0007, 0.5508], ["Si", 0.1666, 0.1668, 0.551], ["Si", 0.3331, 0.5003, 0.5501], ["Si", 0.4995, 0.8333, 0.5506], ["Si", 0.499, 0.3334, 0.5509], ["Si", 0.6668, 0.6671, 0.55], ["Si", 0.8333, 0.0007, 0.5504], ["Si", 0.6671, 0.1672, 0.5501], ["Si", 0.833, 0.5005, 0.5501], ["Si", 1.0, 0.8344, 0.5512], ["Si", 0.9996, 0.3336, 0.5509], ["C", 0.1667, 0.5, 0.5367], ["C", 0.3333, 0.8333, 0.5367], ["C", 0.1667, 1.0, 0.5367], ["C", 0.3333, 0.3333, 0.5367], ["C", 0.5, 0.6667, 0.5367], ["C", 0.5, 0.1667, 0.5367], ["C", 0.6667, 0.5, 0.5367], ["C", 0.8333, 0.8333, 0.5367], ["C", 0.6667, 1.0, 0.5367], ["C", 0.8333, 0.3333, 0.5367], ["C", 0.0, 0.6667, 0.5367], ["C", 0.0, 0.1667, 0.5367], ["Si", 0.1667, 0.5, 0.4948], ["Si", 0.3333, 0.8333, 0.4948], ["Si", 0.1667, 1.0, 0.4948], ["Si", 0.3333, 0.3333, 0.4948], ["Si", 0.5, 0.6667, 0.4948], ["Si", 0.5, 0.1667, 0.4948], ["Si", 0.6667, 0.5, 0.4948], ["Si", 0.8333, 0.8333, 0.4948], ["Si", 0.6667, 1.0, 0.4948], ["Si", 0.8333, 0.3333, 0.4948], ["Si", 0.0, 0.6667, 0.4948], ["Si", 0.0, 0.1667, 0.4948], ["C", 0.1667, 0.6667, 0.4808], ["C", 0.3333, 0.0, 0.4808], ["C", 0.1667, 0.1667, 0.4808], ["C", 0.3333, 0.5, 0.4808], ["C", 0.5, 0.8333, 0.4808], ["C", 0.5, 0.3333, 0.4808], ["C", 0.6667, 0.6667, 0.4808], ["C", 0.8333, 0.0, 0.4808], ["C", 0.6667, 0.1667, 0.4808], ["C", 0.8333, 0.5, 0.4808], ["C", 0.0, 0.8333, 0.4808], ["C", 0.0, 0.3333, 0.4808], ["Si", 0.1667, 0.6667, 0.4391], ["Si", 0.3333, 0.0, 0.4391], ["Si", 0.1667, 0.1667, 0.4391], ["Si", 0.3333, 0.5, 0.4391], ["Si", 0.5, 0.8333, 0.4391], ["Si", 0.5, 0.3333, 0.4391], ["Si", 0.6667, 0.6667, 0.4391], ["Si", 0.8333, 0.0, 0.4391], ["Si", 0.6667, 0.1667, 0.4391], ["Si", 0.8333, 0.5, 0.4391], ["Si", 0.0, 0.8333, 0.4391], ["Si", 0.0, 0.3333, 0.4391], ["C", 1.0, 0.5, 0.4253], ["C", 0.1667, 0.8333, 0.4253], ["C", 0.0, 0.0, 0.4253], ["C", 0.1667, 0.3333, 0.4253], ["C", 0.3333, 0.6667, 0.4253], ["C", 0.3333, 0.1667, 0.4253], ["C", 0.5, 0.5, 0.4253], ["C", 0.6667, 0.8333, 0.4253], ["C", 0.5, 1.0, 0.4253], ["C", 0.6667, 0.3333, 0.4253], ["C", 0.8333, 0.6667, 0.4253], ["C", 0.8333, 0.1667, 0.4253], ["Si", 1.0, 0.5, 0.3834], ["Si", 0.1667, 0.8333, 0.3834], ["Si", 0.0, 0.0, 0.3834], ["Si", 0.1667, 0.3333, 0.3834], ["Si", 0.3333, 0.6667, 0.3834], ["Si", 0.3333, 0.1667, 0.3834], ["Si", 0.5, 0.5, 0.3834], ["Si", 0.6667, 0.8333, 0.3834], ["Si", 0.5, 1.0, 0.3834], ["Si", 0.6667, 0.3333, 0.3834], ["Si", 0.8333, 0.6667, 0.3834], ["Si", 0.8333, 0.1667, 0.3834], ["C", 0.1667, 0.6667, 0.3695], ["C", 0.3333, 0.0, 0.3695], ["C", 0.1667, 0.1667, 0.3695], ["C", 0.3333, 0.5, 0.3695], ["C", 0.5, 0.8333, 0.3695], ["C", 0.5, 0.3333, 0.3695], ["C", 0.6667, 0.6667, 0.3695], ["C", 0.8333, 0.0, 0.3695], ["C", 0.6667, 0.1667, 0.3695], ["C", 0.8333, 0.5, 0.3695], ["C", 0.0, 0.8333, 0.3695], ["C", 0.0, 0.3333, 0.3695], ["H", 0.1667, 0.6667, 0.3458], ["H", 0.3333, 0.0, 0.3458], ["H", 0.1667, 0.1667, 0.3458], ["H", 0.3333, 0.5, 0.3458], ["H", 0.5, 0.8333, 0.3458], ["H", 0.5, 0.3333, 0.3458], ["H", 0.6667, 0.6667, 0.3458], ["H", 0.8333, 0.0, 0.3458], ["H", 0.6667, 0.1667, 0.3458], ["H", 0.8333, 0.5, 0.3458], ["H", 0.0, 0.8333, 0.3458], ["H", 0.0, 0.3333, 0.3458], ["Si", 0.0016, 0.5036, 0.9988], ["Si", 0.1658, 0.8343, 0.0011], ["Si", 0.0009, 0.0043, 0.0004], ["Si", 0.1649, 0.3342, 0.9997], ["Si", 0.3323, 0.6717, 0.9995], ["Si", 0.3323, 0.1712, 0.9994], ["Si", 0.5, 0.5012, 0.9998], ["Si", 0.663, 0.8334, 0.9994], ["Si", 0.502, 0.0034, 0.0007], ["Si", 0.6631, 0.333, 0.9983], ["Si", 0.8286, 0.6668, 0.0008], ["Si", 0.8321, 0.1724, 0.9992], ["C", 0.1665, 0.6689, 0.0144], ["C", 0.3332, 0.0031, 0.013], ["C", 0.1666, 0.1693, 0.0144], ["C", 0.3327, 0.5032, 0.0125], ["C", 0.499, 0.8351, 0.0141], ["C", 0.4994, 0.3352, 0.0138], ["C", 0.6638, 0.6684, 0.0143], ["C", 0.8311, 0.0023, 0.0125], ["C", 0.6664, 0.17, 0.0141], ["C", 0.8318, 0.4999, 0.0127], ["C", 0.9986, 0.8346, 0.0142], ["C", 0.9996, 0.336, 0.0134], ["Si", 0.1666, 0.6668, 0.0558], ["Si", 0.3334, 0.0008, 0.0554], ["Si", 0.1668, 0.1672, 0.0558], ["Si", 0.3332, 0.5006, 0.0551], ["Si", 0.4998, 0.8334, 0.0557], ["Si", 0.5001, 0.3337, 0.0554], ["Si", 0.666, 0.6669, 0.0558], ["Si", 0.8328, 0.0005, 0.0551], ["Si", 0.6669, 0.1676, 0.0556], ["Si", 0.8329, 0.4995, 0.0551], ["Si", 0.9998, 0.8335, 0.0558], ["Si", 0.9998, 0.3338, 0.0553], ["C", 0.1667, 0.5, 0.0695], ["C", 0.3333, 0.8333, 0.0695], ["C", 0.1667, 1.0, 0.0695], ["C", 0.3333, 0.3333, 0.0695], ["C", 0.5, 0.6667, 0.0695], ["C", 0.5, 0.1667, 0.0695], ["C", 0.6667, 0.5, 0.0695], ["C", 0.8333, 0.8333, 0.0695], ["C", 0.6667, 1.0, 0.0695], ["C", 0.8333, 0.3333, 0.0695], ["C", 0.0, 0.6667, 0.0695], ["C", 0.0, 0.1667, 0.0695], ["Si", 0.1667, 0.5, 0.1114], ["Si", 0.3333, 0.8333, 0.1114], ["Si", 0.1667, 1.0, 0.1114], ["Si", 0.3333, 0.3333, 0.1114], ["Si", 0.5, 0.6667, 0.1114], ["Si", 0.5, 0.1667, 0.1114], ["Si", 0.6667, 0.5, 0.1114], ["Si", 0.8333, 0.8333, 0.1114], ["Si", 0.6667, 1.0, 0.1114], ["Si", 0.8333, 0.3333, 0.1114], ["Si", 0.0, 0.6667, 0.1114], ["Si", 0.0, 0.1667, 0.1114], ["C", 0.1667, 0.6667, 0.1253], ["C", 0.3333, 0.0, 0.1253], ["C", 0.1667, 0.1667, 0.1253], ["C", 0.3333, 0.5, 0.1253], ["C", 0.5, 0.8333, 0.1253], ["C", 0.5, 0.3333, 0.1253], ["C", 0.6667, 0.6667, 0.1253], ["C", 0.8333, 0.0, 0.1253], ["C", 0.6667, 0.1667, 0.1253], ["C", 0.8333, 0.5, 0.1253], ["C", 0.0, 0.8333, 0.1253], ["C", 0.0, 0.3333, 0.1253], ["Si", 0.1667, 0.6667, 0.1671], ["Si", 0.3333, 0.0, 0.1671], ["Si", 0.1667, 0.1667, 0.1671], ["Si", 0.3333, 0.5, 0.1671], ["Si", 0.5, 0.8333, 0.1671], ["Si", 0.5, 0.3333, 0.1671], ["Si", 0.6667, 0.6667, 0.1671], ["Si", 0.8333, 0.0, 0.1671], ["Si", 0.6667, 0.1667, 0.1671], ["Si", 0.8333, 0.5, 0.1671], ["Si", 0.0, 0.8333, 0.1671], ["Si", 0.0, 0.3333, 0.1671], ["C", 1.0, 0.5, 0.1809], ["C", 0.1667, 0.8333, 0.1809], ["C", 0.0, 0.0, 0.1809], ["C", 0.1667, 0.3333, 0.1809], ["C", 0.3333, 0.6667, 0.1809], ["C", 0.3333, 0.1667, 0.1809], ["C", 0.5, 0.5, 0.1809], ["C", 0.6667, 0.8333, 0.1809], ["C", 0.5, 1.0, 0.1809], ["C", 0.6667, 0.3333, 0.1809], ["C", 0.8333, 0.6667, 0.1809], ["C", 0.8333, 0.1667, 0.1809], ["Si", 1.0, 0.5, 0.2228], ["Si", 0.1667, 0.8333, 0.2228], ["Si", 0.0, 0.0, 0.2228], ["Si", 0.1667, 0.3333, 0.2228], ["Si", 0.3333, 0.6667, 0.2228], ["Si", 0.3333, 0.1667, 0.2228], ["Si", 0.5, 0.5, 0.2228], ["Si", 0.6667, 0.8333, 0.2228], ["Si", 0.5, 1.0, 0.2228], ["Si", 0.6667, 0.3333, 0.2228], ["Si", 0.8333, 0.6667, 0.2228], ["Si", 0.8333, 0.1667, 0.2228], ["C", 0.1667, 0.6667, 0.2367], ["C", 0.3333, 0.0, 0.2367], ["C", 0.1667, 0.1667, 0.2367], ["C", 0.3333, 0.5, 0.2367], ["C", 0.5, 0.8333, 0.2367], ["C", 0.5, 0.3333, 0.2367], ["C", 0.6667, 0.6667, 0.2367], ["C", 0.8333, 0.0, 0.2367], ["C", 0.6667, 0.1667, 0.2367], ["C", 0.8333, 0.5, 0.2367], ["C", 0.0, 0.8333, 0.2367], ["C", 0.0, 0.3333, 0.2367], ["H", 0.1667, 0.6667, 0.2604], ["H", 0.3333, 0.0, 0.2604], ["H", 0.1667, 0.1667, 0.2604], ["H", 0.3333, 0.5, 0.2604], ["H", 0.5, 0.8333, 0.2604], ["H", 0.5, 0.3333, 0.2604], ["H", 0.6667, 0.6667, 0.2604], ["H", 0.8333, 0.0, 0.2604], ["H", 0.6667, 0.1667, 0.2604], ["H", 0.8333, 0.5, 0.2604], ["H", 0.0, 0.8333, 0.2604], ["H", 0.0, 0.3333, 0.2604], ["O", 0.7974, 0.34, 0.6895], ["O", 0.428, 0.0083, 0.8236], ["O", 0.8064, 0.8569, 0.6904], ["Nb", 0.1623, 0.8123, 0.6852], ["O", 0.3407, 0.4921, 0.8438], ["O", 0.8139, 0.6565, 0.6421], ["O", 0.7973, 0.0424, 0.8197], ["O", 0.3313, 0.1851, 0.9632], ["N", 0.9881, 0.6535, 0.6977], ["O", 0.3559, 0.8496, 0.9144], ["O", 0.3421, 0.2437, 0.8009], ["Nb", 0.2298, 0.3223, 0.8182], ["O", 0.3227, 0.6738, 0.782], ["N", 0.6247, 0.7303, 0.8552], ["Nb", 0.6306, 0.0751, 0.8161], ["O", 0.643, 0.6569, 0.7379], ["Er", 0.1146, 0.3516, 0.7384], ["Nb", 0.4237, 0.206, 0.7649], ["O", 0.3276, 0.1691, 0.6446], ["N", 0.4866, 0.1385, 0.6946], ["O", 0.1793, 0.4853, 0.6976], ["O", 0.5463, 0.8719, 0.8039], ["Nb", 0.4463, 0.6544, 0.8701], ["O", 0.9069, 0.9373, 0.8623], ["Nb", 0.8515, 0.5178, 0.6722], ["Nb", 0.3045, 0.5056, 0.6692], ["N", 0.6076, 0.3818, 0.7511], ["O", 0.3148, 0.2881, 0.9131], ["N", 0.6293, 0.684, 0.7954], ["Nb", 0.1634, 0.6589, 0.9365], ["N", 0.03, 0.5252, 0.9613], ["O", 0.3978, 0.7905, 0.8556], ["Nb", 0.0128, 0.8625, 0.8785], ["O", 0.332, 0.6926, 0.9629], ["O", 0.128, 0.3331, 0.7869], ["Nb", 0.4929, 0.9668, 0.7237], ["O", 0.1849, 0.8425, 0.794], ["N", 0.373, 0.4943, 0.748], ["Nb", 0.741, 0.8315, 0.8218], ["O", 0.9642, 0.3753, 0.8514], ["Er", 0.8863, 0.1468, 0.8677], ["O", 0.6556, 0.1201, 0.8556], ["Nb", 0.9873, 0.8324, 0.9441], ["O", 0.1094, 0.9942, 0.9109], ["O", 0.9321, 0.6557, 0.8581], ["O", 0.147, 0.654, 0.8314], ["Nb", 0.0165, 0.7222, 0.8155], ["O", 0.9099, 0.3656, 0.7465], ["O", 0.1758, 0.8295, 0.6428], ["O", 0.3199, 0.6526, 0.642], ["O", 0.1583, 0.5581, 0.8993], ["O", 0.8194, 0.1571, 0.6432], ["Nb", 0.7242, 0.2245, 0.9317], ["O", 0.6436, 0.8201, 0.963], ["O", 0.9011, 0.5773, 0.7879], ["Nb", 0.5274, 0.8808, 0.934], ["O", 0.3695, 0.3713, 0.6882], ["O", 0.6779, 0.5296, 0.6882], ["N", 0.609, 0.4939, 0.91], ["O", 0.9834, 0.0244, 0.6435], ["Nb", 0.1371, 0.1847, 0.9333], ["Nb", 0.3257, 0.169, 0.6888], ["Nb", 0.8699, 0.0447, 0.6752], ["O", 0.1609, 0.3215, 0.9636], ["O", 0.9799, 0.5126, 0.6418], ["O", 0.9187, 0.8278, 0.8125], ["O", 0.0983, 0.2002, 0.8433], ["O", 0.0414, 0.7207, 0.9123], ["O", 0.1558, 0.985, 0.6926], ["Nb", 0.5087, 0.4733, 0.7257], ["O", 0.5733, 0.8643, 0.7424], ["Er", 0.4218, 0.0033, 0.8761], ["O", 0.5172, 0.0037, 0.9646], ["Nb", 0.494, 0.3188, 0.9329], ["N", 0.016, 0.0092, 0.9625], ["O", 0.0108, 0.1954, 0.9088], ["Nb", 0.6418, 0.1695, 0.6691], ["N", 0.6619, 0.03, 0.9111], ["O", 0.6785, 0.8349, 0.6412], ["O", 0.8274, 0.1887, 0.9632], ["O", 0.7101, 0.2606, 0.7968], ["Nb", 0.5118, 0.6921, 0.7657], ["Nb", 0.3222, 0.7922, 0.8119], ["O", 0.5263, 0.1884, 0.9099], ["O", 0.9948, 0.1664, 0.7021], ["Nb", 0.9818, 0.5072, 0.8783], ["O", 0.5107, 0.5007, 0.9633], ["O", 0.6746, 0.3332, 0.6411], ["O", 0.1824, 0.3532, 0.642], ["N", 0.3179, 0.2102, 0.733], ["O", 0.8355, 0.7916, 0.9129], ["O", 0.5155, 0.0245, 0.6407], ["N", 0.4653, 0.0524, 0.7578], ["N", 0.846, 0.366, 0.9045], ["N", 0.316, 0.8254, 0.7079], ["Nb", 0.6579, 0.651, 0.9327], ["Nb", 0.7876, 0.4018, 0.7675], ["O", 0.1797, 0.9197, 0.8575], ["O", 0.4926, 0.6429, 0.69], ["O", 0.6805, 0.0402, 0.6925], ["O", 0.5069, 0.6953, 0.9128], ["O", 0.1562, 0.8258, 0.964], ["Nb", 0.6636, 0.6867, 0.6704], ["N", 0.6467, 0.3195, 0.9603], ["O", 0.5048, 0.5348, 0.6408], ["N", 0.8192, 0.6787, 0.9631]]}, "structure_after_r2scan": {"lattice_angstrom": [[9.228, 5.328, 0.0], [-9.228, 5.328, 0.0], [0.0, 0.0, 45.208]], "sites_fractional": [["Si", 0.9982, 0.5012, 0.6059], ["Si", 0.1691, 0.8329, 0.6065], ["Si", 0.9988, 0.0037, 0.6069], ["Si", 0.1704, 0.3356, 0.6063], ["Si", 0.332, 0.6647, 0.6064], ["Si", 0.3324, 0.1668, 0.6084], ["Si", 0.502, 0.5051, 0.6053], ["Si", 0.6687, 0.8344, 0.605], ["Si", 0.502, 0.0026, 0.6054], ["Si", 0.6676, 0.3332, 0.6051], ["Si", 0.8319, 0.6657, 0.6054], ["Si", 0.8328, 0.1659, 0.6064], ["C", 0.1667, 0.6663, 0.5924], ["C", 0.3337, 0.0015, 0.593], ["C", 0.1674, 0.1673, 0.5932], ["C", 0.3341, 0.501, 0.5916], ["C", 0.4995, 0.833, 0.593], ["C", 0.4993, 0.334, 0.5935], ["C", 0.6686, 0.6686, 0.5912], ["C", 0.8336, 0.0015, 0.5918], ["C", 0.6687, 0.1678, 0.5915], ["C", 0.8327, 0.5005, 0.5915], ["C", 0.0011, 0.8354, 0.5939], ["C", 0.0008, 0.3339, 0.5935], ["Si", 0.1667, 0.6665, 0.5506], ["Si", 0.3331, 0.0005, 0.5509], ["Si", 0.1669, 0.1667, 0.551], ["Si", 0.3332, 0.5001, 0.5503], ["Si", 0.4995, 0.8329, 0.5507], ["Si", 0.4993, 0.3331, 0.551], ["Si", 0.6669, 0.6668, 0.55], ["Si", 0.8334, 0.0005, 0.5503], ["Si", 0.6673, 0.1669, 0.5502], ["Si", 0.833, 0.5001, 0.5502], ["Si", 0.0002, 0.834, 0.5511], ["Si", 0.0, 0.3333, 0.551], ["C", 0.1667, 0.5, 0.5367], ["C", 0.3333, 0.8333, 0.5367], ["C", 0.1667, 1.0, 0.5367], ["C", 0.3333, 0.3333, 0.5367], ["C", 0.5, 0.6667, 0.5367], ["C", 0.5, 0.1667, 0.5367], ["C", 0.6667, 0.5, 0.5367], ["C", 0.8333, 0.8333, 0.5367], ["C", 0.6667, 1.0, 0.5367], ["C", 0.8333, 0.3333, 0.5367], ["C", 0.0, 0.6667, 0.5367], ["C", 0.0, 0.1667, 0.5367], ["Si", 0.1667, 0.5, 0.4948], ["Si", 0.3333, 0.8333, 0.4948], ["Si", 0.1667, 1.0, 0.4948], ["Si", 0.3333, 0.3333, 0.4948], ["Si", 0.5, 0.6667, 0.4948], ["Si", 0.5, 0.1667, 0.4948], ["Si", 0.6667, 0.5, 0.4948], ["Si", 0.8333, 0.8333, 0.4948], ["Si", 0.6667, 1.0, 0.4948], ["Si", 0.8333, 0.3333, 0.4948], ["Si", 0.0, 0.6667, 0.4948], ["Si", 0.0, 0.1667, 0.4948], ["C", 0.1667, 0.6667, 0.4808], ["C", 0.3333, 0.0, 0.4808], ["C", 0.1667, 0.1667, 0.4808], ["C", 0.3333, 0.5, 0.4808], ["C", 0.5, 0.8333, 0.4808], ["C", 0.5, 0.3333, 0.4808], ["C", 0.6667, 0.6667, 0.4808], ["C", 0.8333, 0.0, 0.4808], ["C", 0.6667, 0.1667, 0.4808], ["C", 0.8333, 0.5, 0.4808], ["C", 0.0, 0.8333, 0.4808], ["C", 0.0, 0.3333, 0.4808], ["Si", 0.1667, 0.6667, 0.4391], ["Si", 0.3333, 0.0, 0.4391], ["Si", 0.1667, 0.1667, 0.4391], ["Si", 0.3333, 0.5, 0.4391], ["Si", 0.5, 0.8333, 0.4391], ["Si", 0.5, 0.3333, 0.4391], ["Si", 0.6667, 0.6667, 0.4391], ["Si", 0.8333, 0.0, 0.4391], ["Si", 0.6667, 0.1667, 0.4391], ["Si", 0.8333, 0.5, 0.4391], ["Si", 0.0, 0.8333, 0.4391], ["Si", 0.0, 0.3333, 0.4391], ["C", 1.0, 0.5, 0.4253], ["C", 0.1667, 0.8333, 0.4253], ["C", 0.0, 0.0, 0.4253], ["C", 0.1667, 0.3333, 0.4253], ["C", 0.3333, 0.6667, 0.4253], ["C", 0.3333, 0.1667, 0.4253], ["C", 0.5, 0.5, 0.4253], ["C", 0.6667, 0.8333, 0.4253], ["C", 0.5, 1.0, 0.4253], ["C", 0.6667, 0.3333, 0.4253], ["C", 0.8333, 0.6667, 0.4253], ["C", 0.8333, 0.1667, 0.4253], ["Si", 1.0, 0.5, 0.3834], ["Si", 0.1667, 0.8333, 0.3834], ["Si", 0.0, 0.0, 0.3834], ["Si", 0.1667, 0.3333, 0.3834], ["Si", 0.3333, 0.6667, 0.3834], ["Si", 0.3333, 0.1667, 0.3834], ["Si", 0.5, 0.5, 0.3834], ["Si", 0.6667, 0.8333, 0.3834], ["Si", 0.5, 1.0, 0.3834], ["Si", 0.6667, 0.3333, 0.3834], ["Si", 0.8333, 0.6667, 0.3834], ["Si", 0.8333, 0.1667, 0.3834], ["C", 0.1667, 0.6667, 0.3695], ["C", 0.3333, 0.0, 0.3695], ["C", 0.1667, 0.1667, 0.3695], ["C", 0.3333, 0.5, 0.3695], ["C", 0.5, 0.8333, 0.3695], ["C", 0.5, 0.3333, 0.3695], ["C", 0.6667, 0.6667, 0.3695], ["C", 0.8333, 0.0, 0.3695], ["C", 0.6667, 0.1667, 0.3695], ["C", 0.8333, 0.5, 0.3695], ["C", 0.0, 0.8333, 0.3695], ["C", 0.0, 0.3333, 0.3695], ["H", 0.1667, 0.6667, 0.3458], ["H", 0.3333, 0.0, 0.3458], ["H", 0.1667, 0.1667, 0.3458], ["H", 0.3333, 0.5, 0.3458], ["H", 0.5, 0.8333, 0.3458], ["H", 0.5, 0.3333, 0.3458], ["H", 0.6667, 0.6667, 0.3458], ["H", 0.8333, 0.0, 0.3458], ["H", 0.6667, 0.1667, 0.3458], ["H", 0.8333, 0.5, 0.3458], ["H", 0.0, 0.8333, 0.3458], ["H", 0.0, 0.3333, 0.3458], ["Si", 0.0012, 0.4996, 0.9996], ["Si", 0.1659, 0.8305, 0.0011], ["Si", 0.0009, 0.001, 0.0006], ["Si", 0.1638, 0.3296, 0.9997], ["Si", 0.3321, 0.6676, 0.0002], ["Si", 0.3319, 0.1676, 0.9994], ["Si", 0.5003, 0.4974, 0.9996], ["Si", 0.6629, 0.829, 0.9999], ["Si", 0.5021, 0.9993, 0.0009], ["Si", 0.6622, 0.3285, 0.9985], ["Si", 0.8287, 0.6633, 0.0012], ["Si", 0.8319, 0.1687, 0.9997], ["C", 0.1666, 0.6659, 0.0147], ["C", 0.3334, 0.9999, 0.0128], ["C", 0.1666, 0.1663, 0.0145], ["C", 0.3325, 0.499, 0.0123], ["C", 0.4991, 0.8316, 0.0144], ["C", 0.4989, 0.3318, 0.0138], ["C", 0.6636, 0.6646, 0.0145], ["C", 0.8311, 0.9991, 0.0126], ["C", 0.666, 0.1664, 0.0142], ["C", 0.8313, 0.4963, 0.0128], ["C", 0.9989, 0.8317, 0.0143], ["C", 0.9995, 0.3325, 0.0137], ["Si", 0.1666, 0.6664, 0.056], ["Si", 0.3333, 0.0002, 0.0553], ["Si", 0.1668, 0.1667, 0.0558], ["Si", 0.3331, 0.4998, 0.0551], ["Si", 0.4998, 0.8328, 0.0558], ["Si", 0.4999, 0.333, 0.0554], ["Si", 0.6657, 0.6662, 0.0558], ["Si", 0.8326, 0.9999, 0.0552], ["Si", 0.6667, 0.167, 0.0557], ["Si", 0.8326, 0.4987, 0.0552], ["Si", 0.9998, 0.833, 0.0559], ["Si", 0.9997, 0.3332, 0.0555], ["C", 0.1667, 0.5, 0.0695], ["C", 0.3333, 0.8333, 0.0695], ["C", 0.1667, 1.0, 0.0695], ["C", 0.3333, 0.3333, 0.0695], ["C", 0.5, 0.6667, 0.0695], ["C", 0.5, 0.1667, 0.0695], ["C", 0.6667, 0.5, 0.0695], ["C", 0.8333, 0.8333, 0.0695], ["C", 0.6667, 1.0, 0.0695], ["C", 0.8333, 0.3333, 0.0695], ["C", 0.0, 0.6667, 0.0695], ["C", 0.0, 0.1667, 0.0695], ["Si", 0.1667, 0.5, 0.1114], ["Si", 0.3333, 0.8333, 0.1114], ["Si", 0.1667, 1.0, 0.1114], ["Si", 0.3333, 0.3333, 0.1114], ["Si", 0.5, 0.6667, 0.1114], ["Si", 0.5, 0.1667, 0.1114], ["Si", 0.6667, 0.5, 0.1114], ["Si", 0.8333, 0.8333, 0.1114], ["Si", 0.6667, 1.0, 0.1114], ["Si", 0.8333, 0.3333, 0.1114], ["Si", 0.0, 0.6667, 0.1114], ["Si", 0.0, 0.1667, 0.1114], ["C", 0.1667, 0.6667, 0.1253], ["C", 0.3333, 0.0, 0.1253], ["C", 0.1667, 0.1667, 0.1253], ["C", 0.3333, 0.5, 0.1253], ["C", 0.5, 0.8333, 0.1253], ["C", 0.5, 0.3333, 0.1253], ["C", 0.6667, 0.6667, 0.1253], ["C", 0.8333, 0.0, 0.1253], ["C", 0.6667, 0.1667, 0.1253], ["C", 0.8333, 0.5, 0.1253], ["C", 0.0, 0.8333, 0.1253], ["C", 0.0, 0.3333, 0.1253], ["Si", 0.1667, 0.6667, 0.1671], ["Si", 0.3333, 0.0, 0.1671], ["Si", 0.1667, 0.1667, 0.1671], ["Si", 0.3333, 0.5, 0.1671], ["Si", 0.5, 0.8333, 0.1671], ["Si", 0.5, 0.3333, 0.1671], ["Si", 0.6667, 0.6667, 0.1671], ["Si", 0.8333, 0.0, 0.1671], ["Si", 0.6667, 0.1667, 0.1671], ["Si", 0.8333, 0.5, 0.1671], ["Si", 0.0, 0.8333, 0.1671], ["Si", 0.0, 0.3333, 0.1671], ["C", 1.0, 0.5, 0.1809], ["C", 0.1667, 0.8333, 0.1809], ["C", 0.0, 0.0, 0.1809], ["C", 0.1667, 0.3333, 0.1809], ["C", 0.3333, 0.6667, 0.1809], ["C", 0.3333, 0.1667, 0.1809], ["C", 0.5, 0.5, 0.1809], ["C", 0.6667, 0.8333, 0.1809], ["C", 0.5, 1.0, 0.1809], ["C", 0.6667, 0.3333, 0.1809], ["C", 0.8333, 0.6667, 0.1809], ["C", 0.8333, 0.1667, 0.1809], ["Si", 1.0, 0.5, 0.2228], ["Si", 0.1667, 0.8333, 0.2228], ["Si", 0.0, 0.0, 0.2228], ["Si", 0.1667, 0.3333, 0.2228], ["Si", 0.3333, 0.6667, 0.2228], ["Si", 0.3333, 0.1667, 0.2228], ["Si", 0.5, 0.5, 0.2228], ["Si", 0.6667, 0.8333, 0.2228], ["Si", 0.5, 1.0, 0.2228], ["Si", 0.6667, 0.3333, 0.2228], ["Si", 0.8333, 0.6667, 0.2228], ["Si", 0.8333, 0.1667, 0.2228], ["C", 0.1667, 0.6667, 0.2367], ["C", 0.3333, 0.0, 0.2367], ["C", 0.1667, 0.1667, 0.2367], ["C", 0.3333, 0.5, 0.2367], ["C", 0.5, 0.8333, 0.2367], ["C", 0.5, 0.3333, 0.2367], ["C", 0.6667, 0.6667, 0.2367], ["C", 0.8333, 0.0, 0.2367], ["C", 0.6667, 0.1667, 0.2367], ["C", 0.8333, 0.5, 0.2367], ["C", 0.0, 0.8333, 0.2367], ["C", 0.0, 0.3333, 0.2367], ["H", 0.1667, 0.6667, 0.2604], ["H", 0.3333, 0.0, 0.2604], ["H", 0.1667, 0.1667, 0.2604], ["H", 0.3333, 0.5, 0.2604], ["H", 0.5, 0.8333, 0.2604], ["H", 0.5, 0.3333, 0.2604], ["H", 0.6667, 0.6667, 0.2604], ["H", 0.8333, 0.0, 0.2604], ["H", 0.6667, 0.1667, 0.2604], ["H", 0.8333, 0.5, 0.2604], ["H", 0.0, 0.8333, 0.2604], ["H", 0.0, 0.3333, 0.2604], ["O", 0.7959, 0.3348, 0.6906], ["O", 0.4457, 0.9887, 0.8257], ["O", 0.8135, 0.8519, 0.6902], ["Nb", 0.1681, 0.8058, 0.6845], ["O", 0.3621, 0.4751, 0.8422], ["O", 0.8171, 0.6523, 0.642], ["O", 0.8086, 0.0102, 0.8193], ["O", 0.3294, 0.1789, 0.9632], ["N", 0.9929, 0.6476, 0.6971], ["O", 0.356, 0.8339, 0.9143], ["O", 0.3598, 0.2253, 0.7996], ["Nb", 0.2501, 0.3073, 0.8165], ["O", 0.333, 0.642, 0.7855], ["N", 0.6472, 0.7093, 0.8558], ["Nb", 0.6433, 0.0513, 0.8162], ["O", 0.6652, 0.6541, 0.7381], ["Er", 0.1515, 0.3245, 0.7373], ["Nb", 0.4204, 0.1879, 0.7614], ["O", 0.3283, 0.1638, 0.6448], ["N", 0.4891, 0.132, 0.6951], ["O", 0.1969, 0.4742, 0.6998], ["O", 0.5503, 0.8556, 0.8014], ["Nb", 0.4671, 0.6307, 0.8698], ["O", 0.9309, 0.9183, 0.8605], ["Nb", 0.856, 0.5123, 0.6718], ["Nb", 0.3142, 0.5007, 0.6694], ["N", 0.6133, 0.359, 0.7489], ["O", 0.3124, 0.2859, 0.9138], ["N", 0.651, 0.6765, 0.7952], ["Nb", 0.1616, 0.6467, 0.9371], ["N", 0.0294, 0.5188, 0.9621], ["O", 0.4172, 0.7673, 0.8562], ["Nb", 0.0396, 0.8496, 0.8797], ["O", 0.3322, 0.6855, 0.9634], ["O", 0.1439, 0.3113, 0.7855], ["Nb", 0.4924, 0.9501, 0.7224], ["O", 0.1956, 0.8103, 0.7953], ["N", 0.3972, 0.4875, 0.7494], ["Nb", 0.7729, 0.8118, 0.8229], ["O", 0.9702, 0.3485, 0.8531], ["Er", 0.9111, 0.1249, 0.8649], ["O", 0.6805, 0.097, 0.8556], ["Nb", 0.9854, 0.8258, 0.9445], ["O", 0.114, 0.9868, 0.9114], ["O", 0.9481, 0.6373, 0.8577], ["O", 0.1576, 0.6258, 0.8332], ["Nb", 0.024, 0.6793, 0.8147], ["O", 0.9239, 0.3341, 0.745], ["O", 0.1774, 0.8255, 0.6425], ["O", 0.323, 0.6478, 0.6428], ["O", 0.1523, 0.5368, 0.9015], ["O", 0.8237, 0.1548, 0.6434], ["Nb", 0.7195, 0.2099, 0.9323], ["O", 0.6436, 0.8113, 0.9634], ["O", 0.9086, 0.5341, 0.7871], ["Nb", 0.5235, 0.8654, 0.9351], ["O", 0.3822, 0.3677, 0.6894], ["O", 0.6851, 0.5274, 0.6881], ["N", 0.6083, 0.4832, 0.9095], ["O", 0.9883, 0.0198, 0.643], ["Nb", 0.135, 0.1762, 0.9336], ["Nb", 0.3286, 0.1612, 0.6888], ["Nb", 0.8762, 0.0392, 0.6743], ["O", 0.155, 0.3123, 0.9636], ["O", 0.9831, 0.5066, 0.6418], ["O", 0.9403, 0.796, 0.8118], ["O", 0.1192, 0.1869, 0.8421], ["O", 0.0429, 0.7116, 0.9129], ["O", 0.1599, 0.9756, 0.6928], ["Nb", 0.5354, 0.4723, 0.726], ["O", 0.5761, 0.8523, 0.7419], ["Er", 0.4503, 0.989, 0.8772], ["O", 0.5186, 0.9955, 0.9648], ["Nb", 0.492, 0.3075, 0.9325], ["N", 0.0161, 0.0021, 0.9627], ["O", 0.0024, 0.1743, 0.9087], ["Nb", 0.6465, 0.164, 0.6695], ["N", 0.6538, 0.0169, 0.9117], ["O", 0.6829, 0.8332, 0.6412], ["O", 0.8274, 0.1847, 0.9635], ["O", 0.7202, 0.2257, 0.7932], ["Nb", 0.5295, 0.6859, 0.7663], ["Nb", 0.3356, 0.7681, 0.8135], ["O", 0.5206, 0.176, 0.9092], ["O", 0.0078, 0.1586, 0.7001], ["Nb", 0.9813, 0.4824, 0.8789], ["O", 0.5133, 0.4949, 0.9631], ["O", 0.6773, 0.3275, 0.6415], ["O", 0.1878, 0.3486, 0.6425], ["N", 0.2969, 0.1949, 0.7329], ["O", 0.8397, 0.7817, 0.9129], ["O", 0.5187, 0.0215, 0.6411], ["N", 0.4447, 0.024, 0.7559], ["N", 0.8396, 0.3576, 0.9058], ["N", 0.3234, 0.8085, 0.7049], ["Nb", 0.6601, 0.6405, 0.9326], ["Nb", 0.7977, 0.3676, 0.7639], ["O", 0.2134, 0.9089, 0.8624], ["O", 0.5037, 0.6427, 0.6905], ["O", 0.6882, 0.0355, 0.6923], ["O", 0.5158, 0.6892, 0.9128], ["O", 0.1547, 0.8175, 0.9641], ["Nb", 0.6702, 0.6851, 0.6697], ["N", 0.6408, 0.3085, 0.9603], ["O", 0.5081, 0.5313, 0.6411], ["N", 0.8211, 0.6709, 0.9634]]}, "definitions": "The barrier for holes is the channel's valence edge less the insulator's, and that for electrons is the insulator's conduction edge less the channel's. By our own rule, the glass's valence edge passes over one filled level for every 20 anions, which in oxides usually puts it 0.2 to 0.7 eV under the highest, and with nitrogen can put it further. Its conduction edge passes over up to as many empty levels that are spread over fewer than ten atoms.", "run_times": ["r²SCAN and HSE06 on the channel's crystal in our DFT code (8 atoms): 8 s on 16 vCPUs (Intel Xeon).", "melt, quench and vibrations of the glass with PET-MAD, 6 runs (102 atoms): 1,256 to 2,113 s each on 4 vCPUs (AMD EPYC).", "r²SCAN relaxation of the glass in our DFT code, 6 runs (102 atoms): 345 to 819 s each on 16 vCPUs (Intel Xeon).", "levels of the glass in our DFT code, once with HSE06 and twice with dielectric-dependent PBE0, 6 runs (102 atoms): 449 to 739 s each on 16 vCPUs (Intel Xeon).", "melt and quench of the insulator on the channel with PET-MAD, 10 runs (274 atoms): 526 to 1,353 s each on 16 vCPUs (AMD EPYC, Intel Xeon).", "r²SCAN relaxation of the stack in our DFT code, 10 runs (370 atoms): 293 to 1,108 s each on 16 vCPUs (Intel Xeon)."]}